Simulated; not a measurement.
{"material": "amorphous Zr₅₅Hf₂₁Ti₁₅La₉ oxide", "family": "amorphous high-κ oxides", "design": {"base": "Zr", "second": "Hf", "second_percent": 21, "third": "Ti", "third_percent": 15, "fourth": "La", "fourth_percent": 9, "nitrogen": 0}, "nominal_atomic_percent": {"Hf": 7.11, "La": 3.05, "O": 66.16, "Ti": 5.08, "Zr": 18.61}, "method": "One cell of this glass, which learned potentials quenched from the melt and DFT then relaxed. One cell's values scatter about the glass's. Springs kept the hot anions from pairing. So fast a quench leaves more disorder than a real glass has, and the composition may really crystallise or unmix. VASP then calculated the cells in r²SCAN+rVV10 at one k-point, without spin. A cell counts as relaxed if no force is over 0.15 eV/Å. A learned potential proposes how the ions follow a strain or a field, and directions in which it slides are pinned. That can leave one cell's modulus a fifth too high. The moduli are Voigt's averages, an upper bound. Neighbours are counted within 1.32 times the cation's usual distance to its three nearest anions, and their means are over the cations. The mean bond length averages each kind of bond's median. The formation energy is from the elements' crystals and molecules, whose runs had their own cutoff and k-meshes, with no correction. The electrons' responses are plain r²SCAN's. The spectrum is of independent electrons on a finer mesh, with the empty bands raised by HSE06's shift. Tauc's line is fitted where α is 30,000 to 200,000 per cm, and no gap is given where it ends well below the cells' lowest transitions. The index is at 633 nm, from ε∞ in a finite field, with that spectrum's dispersion.", "check_against_measurements": {"summary": "Against measurements on dense films and bulk glasses of oxides and oxynitrides, this method's mean error, and its root-mean-square error in a change, were: density 1% low and 5% (45 cases); Young's modulus 18% low and 21% (29 cases); index 1% high and 3% (34 cases); dielectric constant κ 3% low and 37% (76 cases); Tauc gap 13% low and 23% (31 cases, and 1 with no value). Over amorphous materials of all sorts, they were 1% high and 2% for 50 bond lengths, and 1% high and 13% for 53 coordination numbers. No formation energy or thermal conductivity was compared.", "properties": {"density": {"bar": "met", "least_change_taken_as_resolved": "12%"}, "Young's modulus": {"bar": "missed, with an error in a change of 21% (23% among films), against a bar of 11% and 64% for predicting no change", "least_change_taken_as_resolved": "26%"}, "refractive index": {"bar": "missed, with an error in a change of 4.1% among films, against a bar of 3.5% and 19% for predicting no change", "least_change_taken_as_resolved": "7%"}, "dielectric constant κ": {"bar": "missed, with an error in a change of 37% (45% among films), against a bar of 15% and 90% for predicting no change", "least_change_taken_as_resolved": "57%"}, "Tauc gap": {"bar": "missed, with an error in a change of 23%, against a bar of 9% and 39% for predicting no change", "least_change_taken_as_resolved": "26%"}, "mean bond length": {"bar": "missed, with an error in a change of 2.7% among films, against a bar of 2% and 22% for predicting no change", "least_change_taken_as_resolved": "4%"}, "mean coordination number": {"bar": "missed, with an error in a change of 13% (15% among films), against a bar of 10% and 69% for predicting no change", "least_change_taken_as_resolved": "17%"}}}, "known_limit": "In the comparison with measurements, five of nine films with much La or Zr had a calculated κ of 1.6 to 1.8 times the measured one, though two of LaLuO₃ had a third too little. So a rise in κ that comes from adding either may not be real.", "atoms_in_the_cell": {"Hf": 7, "La": 2, "O": 67, "Ti": 6, "Zr": 19}, "density_g_per_cm3": 6.156, "youngs_modulus_gpa": 155.064, "mean_coordination": 6.353, "mean_bond_length_angstrom": 2.119, "formation_energy_ev_per_atom": -3.639, "static_dielectric_constant": 22.263, "refractive_index": 2.207, "tauc_gap_ev": 4.406, "bulk_modulus_gpa": 142.245, "shear_modulus_gpa": 58.811, "electronic_dielectric_constant": 4.69, "hse06_gap_between_levels_at_gamma_ev": 4.367, "failures": [], "structure_from_the_learned_potential": {"cubic_cell_side_angstrom": 10.768, "positions_angstrom": {"Hf": [[1.517, 3.757, 1.565], [2.122, 6.465, 6.524], [5.571, 8.601, 1.191], [2.28, 8.195, 0.456], [10.335, 8.1, 8.774], [3.503, 1.641, 9.49], [2.246, 9.858, 7.897]], "La": [[7.759, 10.607, 9.732], [3.174, 8.767, 3.935]], "O": [[6.692, 10.154, 0.852], [6.958, 4.097, 6.642], [1.981, 2.981, 8.898], [4.386, 4.083, 5.903], [3.672, 7.563, 1.906], [9.964, 4.612, 6.286], [1.79, 2.814, 5.913], [6.776, 7.592, 10.3], [2.267, 0.166, 3.878], [7.054, 2.204, 10.27], [1.414, 5.303, 5.1], [9.766, 1.535, 10.257], [3.434, 0.675, 7.614], [10.364, 1.708, 6.688], [6.178, 8.396, 3.203], [7.232, 10.209, 5.767], [3.741, 6.844, 5.305], [8.808, 7.451, 2.267], [1.406, 5.27, 7.962], [6.843, 7.234, 5.412], [5.47, 0.853, 8.9], [8.293, 2.584, 1.618], [2.156, 10.08, 1.247], [1.694, 1.821, 0.834], [8.914, 7.196, 7.496], [3.955, 8.873, 7.544], [10.033, 0.056, 4.735], [4.222, 8.646, 10.373], [7.924, 1.359, 7.824], [6.532, 1.577, 3.025], [9.405, 9.686, 7.203], [4.496, 3.363, 8.837], [1.54, 8.449, 9.33], [3.789, 6.192, 7.795], [6.065, 5.021, 4.186], [4.727, 10.1, 5.13], [10.241, 2.756, 3.978], [8.785, 5.348, 4.037], [0.445, 7.996, 1.453], [7.981, 1.903, 5.018], [4.875, 5.841, 10.126], [2.943, 4.866, 2.778], [2.336, 6.155, 0.096], [4.341, 2.455, 3.801], [6.545, 9.102, 7.947], [0.726, 8.574, 4.181], [10.038, 6.612, 9.934], [4.541, 10.176, 2.448], [0.901, 8.035, 6.952], [9.919, 9.583, 10.025], [10.718, 4.19, 0.382], [1.87, 0.286, 9.469], [6.046, 6.475, 1.674], [8.306, 5.236, 0.844], [5.675, 1.79, 6.43], [3.157, 3.894, 0.379], [7.35, 4.514, 9.341], [1.858, 2.544, 3.219], [1.288, 10.446, 6.246], [0.308, 5.148, 2.673], [9.599, 3.836, 8.615], [8.171, 10.218, 3.134], [6.405, 6.373, 7.768], [5.767, 4.027, 1.178], [4.511, 1.544, 0.659], [9.1, 8.374, 4.945], [10.306, 0.168, 2.051]], "Ti": [[10.68, 9.227, 5.714], [6.19, 2.313, 1.17], [8.762, 0.829, 6.348], [7.873, 8.488, 6.401], [10.335, 4.602, 4.377], [6.761, 5.788, 10.723]], "Zr": [[7.261, 6.576, 3.462], [6.308, 2.715, 8.268], [8.411, 5.195, 7.572], [0.391, 0.318, 0.171], [9.905, 9.052, 2.909], [4.133, 5.532, 1.356], [8.809, 1.413, 3.111], [3.087, 0.941, 2.197], [5.291, 10.587, 7.017], [6.052, 2.938, 4.817], [2.97, 3.82, 4.525], [0.934, 1.33, 4.853], [8.915, 3.389, 10.545], [6.224, 10.338, 3.745], [0.485, 3.364, 7.536], [10.127, 6.21, 1.143], [5.378, 5.831, 6.098], [5.165, 7.641, 8.782], [2.993, 4.833, 9.278]]}}, "structure_relaxed_by_dft": {"cubic_cell_side_angstrom": 10.761, "positions_angstrom": {"Hf": [[1.523, 3.761, 1.55], [2.114, 6.462, 6.524], [5.569, 8.6, 1.185], [2.276, 8.185, 0.457], [10.332, 8.094, 8.772], [3.501, 1.636, 9.485], [2.25, 9.856, 7.889]], "La": [[7.758, 10.604, 9.725], [3.17, 8.753, 3.921]], "O": [[6.688, 10.165, 0.868], [6.946, 4.095, 6.637], [1.98, 2.982, 8.895], [4.382, 4.079, 5.892], [3.68, 7.561, 1.89], [9.954, 4.616, 6.282], [1.791, 2.811, 5.914], [6.755, 7.596, 10.298], [2.27, 0.169, 3.88], [7.049, 2.199, 10.257], [1.412, 5.298, 5.101], [9.76, 1.539, 10.249], [3.422, 0.686, 7.597], [10.352, 1.702, 6.697], [6.174, 8.392, 3.192], [7.225, 10.189, 5.757], [3.733, 6.845, 5.304], [8.796, 7.457, 2.263], [1.407, 5.272, 7.964], [6.843, 7.221, 5.404], [5.45, 0.855, 8.902], [8.295, 2.578, 1.611], [2.153, 10.062, 1.256], [1.71, 1.826, 0.818], [8.914, 7.199, 7.485], [3.955, 8.872, 7.544], [10.024, 0.054, 4.731], [4.211, 8.648, 10.361], [7.892, 1.343, 7.81], [6.536, 1.576, 3.027], [9.389, 9.677, 7.197], [4.492, 3.361, 8.828], [1.543, 8.428, 9.315], [3.794, 6.19, 7.785], [6.056, 5.009, 4.173], [4.719, 10.08, 5.128], [10.232, 2.757, 3.982], [8.778, 5.346, 4.024], [0.443, 7.992, 1.45], [7.978, 1.9, 5.026], [4.864, 5.845, 10.116], [2.94, 4.865, 2.774], [2.313, 6.131, 0.123], [4.336, 2.444, 3.79], [6.553, 9.096, 7.943], [0.733, 8.56, 4.181], [9.996, 6.605, 9.925], [4.541, 10.17, 2.444], [0.891, 8.026, 6.943], [9.92, 9.581, 10.018], [10.707, 4.189, 0.386], [1.892, 0.272, 9.48], [6.04, 6.472, 1.668], [8.293, 5.236, 0.858], [5.661, 1.792, 6.422], [3.18, 3.88, 0.378], [7.33, 4.512, 9.338], [1.847, 2.547, 3.207], [1.289, 10.435, 6.241], [0.312, 5.143, 2.673], [9.584, 3.834, 8.605], [8.168, 10.213, 3.143], [6.415, 6.379, 7.758], [5.781, 4.024, 1.164], [4.513, 1.546, 0.66], [9.101, 8.366, 4.942], [10.304, 0.183, 2.057]], "Ti": [[10.671, 9.209, 5.71], [6.191, 2.299, 1.162], [8.762, 0.817, 6.344], [7.854, 8.473, 6.411], [10.328, 4.601, 4.377], [6.764, 5.779, 10.717]], "Zr": [[7.249, 6.57, 3.448], [6.301, 2.718, 8.257], [8.402, 5.203, 7.564], [0.394, 0.324, 0.175], [9.894, 9.054, 2.918], [4.137, 5.521, 1.357], [8.805, 1.415, 3.115], [3.088, 0.942, 2.198], [5.287, 10.584, 7.01], [6.052, 2.936, 4.807], [2.962, 3.81, 4.519], [0.939, 1.326, 4.853], [8.908, 3.39, 10.536], [6.218, 10.334, 3.741], [0.485, 3.368, 7.539], [10.125, 6.212, 1.15], [5.369, 5.827, 6.096], [5.156, 7.636, 8.778], [3.002, 4.826, 9.273]]}}, "run_times": ["melt and quench on the learned potential PET-MAD-S 1.6 (with VASP's single points, to correct its pressure), 6 runs (101 to 103 atoms): 5,973 to 6,719 s each on 4 vCPUs (AMD EPYC).", "r²SCAN+rVV10 relaxation in VASP, 6 runs (101 to 103 atoms): 353 to 1,108 s each on 16 vCPUs (AMD EPYC, Intel Xeon).", "r²SCAN response to a field in VASP, 4 runs (101 to 103 atoms): 1,808 to 3,565 s each on 16 vCPUs (AMD EPYC, Intel Xeon).", "r²SCAN+rVV10 force constants in VASP, 4 runs (101 to 103 atoms): 662 to 1,409 s each on 16 vCPUs (AMD EPYC, Intel Xeon).", "r²SCAN+rVV10 elastic constants in VASP, 6 runs (101 to 103 atoms): 992 to 3,644 s each on 16 vCPUs (AMD EPYC, Intel Xeon).", "HSE06 levels in VASP, 4 runs (101 to 103 atoms): 244 to 479 s each on 16 vCPUs (AMD EPYC, Intel Xeon).", "r²SCAN optical spectrum in VASP, 4 runs (101 to 103 atoms): 771 to 1,620 s each on 16 vCPUs (AMD EPYC, Intel Xeon)."]}